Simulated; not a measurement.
{"material": "monolayer SnSe on RuAl(110)", "family": "contacts to monolayer semiconductors", "design": {"channel": "SnSe", "contact": "RuAl", "face": null}, "system": "monolayer SnSe on RuAl(110)", "channel": "SnSe", "contact": "RuAl", "contact_structure": "B2", "contact_face": "(110)", "method": "One unstrained sheet on a slab of the contact, relaxed in r²SCAN+rVV10 by our DFT code, with 0.1 eV of Gaussian smearing, from a structure that the learned potential PET-MAD had chosen and relaxed. The free sheet's HSE06 band edges, with spin–orbit shifts from r²SCAN in VASP, are placed by the electrostatic potential at the sheet's innermost atoms. The values are the cells' weighted mean.", "check_against_measurements": {"summary": "Against published spectra of 18 monolayers on clean conductors (such as those of Bruix et al.), hole barriers were 0.20 eV off (root mean square, and 0.64 at worst), and the change from one channel to another 0.13 eV off, while three monolayer transistors' electron barriers (Xing et al. and Liu et al.) were 0.16 to 0.63 eV under the calculated ones. The change from one contact to another is much less sure: in those spectra it was 0.23 eV off, no better than predicting no change (0.20), and in devices, mostly of thicker flakes that were calculated as one sheet, it was 0.34 eV off against 0.42, a gain that rests on one laboratory's series, with only 5 of 14 large calculated changes measured at half their size or more. One more measured contact gave no result, as its relaxation didn't settle. A later comparison, with one spectrum each of MoSSe, WSSe, PtTe₂, phosphorene, arsenene and PbI₂ (such as that of Sakano et al.), was worse: their hole barriers were 0.38 eV off (0.73 for phosphorene), and a change of channel 0.41 eV, against 0.73 for predicting none. Beyond those, only the dichalcogenides of Mo and W, PtSe₂, InSe and GaSe were compared. The other properties, the metallic compounds and most of the other contacts weren't.", "properties": {"electron barrier": {"bar": "missed, with an error of 0.23 eV in a change of contact in spectra, against 0.20 for predicting no change, though it met the bar in devices and, over all the spectra, for a change of channel", "least_change_taken_as_resolved": "0.45 eV"}, "hole barrier": {"bar": "missed, with an error of 0.23 eV in a change of contact in spectra, against 0.20 for predicting no change, though it met the bar in devices and, over all the spectra, for a change of channel", "least_change_taken_as_resolved": "0.45 eV"}}, "failed": {"a barrier's change between two contacts, against spectra": "an error in a change of 0.23 eV, against a bar of 0.40 and 0.20 for predicting no change, though it beat that against devices"}}, "limits": "This is an ideal, clean and static contact to an undoped sheet, unlike a metal that is evaporated straight onto one. The free sheet's edges are moved rigidly, which leaves out the contact's screening of the gap and the mixing of their states. Barriers read from transistors can be far lower. Only pure Fe, Co and Ni have spin, and no charge density wave is looked for, though a contact's free top layer can relax into one. The sheet can shift one thin slab's work function by up to about 0.3 eV.", "caution": "Some of these results are doubtful; see the notes after them.", "definitions": "The electron barrier is the sheet's conduction edge less the Fermi level, and the hole barrier the Fermi level less its valence edge. The spacing is between the two facing planes of atoms. The work of separation parts the two without letting either relax.", "free_sheet": {"structure": "puckered", "lattice_A": [4.163, 4.5], "ionisation_energy_eV": 4.752, "electron_affinity_eV": 3.206}, "values": {"electron_barrier_eV": 0.638, "hole_barrier_eV": 0.907, "work_function_of_slab_underside_eV": 4.859, "vacuum_level_change_on_adding_sheet_eV": -0.518, "rigid_work_of_separation_J_per_m2": 3.011, "spacing_between_outer_planes_A": 2.208}, "cells": [{"contact_thickness": "5 planes", "contact_strains": [0.008, -0.0109], "area_A2": 37.47, "weight": 0.5, "values": {"electron_barrier_eV": 0.649, "hole_barrier_eV": 0.896, "work_function_of_slab_underside_eV": 4.87, "vacuum_level_change_on_adding_sheet_eV": -0.522, "rigid_work_of_separation_J_per_m2": 3.032, "spacing_between_outer_planes_A": 2.206}, "largest_force_eV_per_A": 0.02, "structure_from_learned_potential": {"cell_A": [[4.163, 0.0, 0.0], [0.0, 9.0, 0.0], [0.0, 0.0, 29.13]], "symbols": ["Sn", "Sn", "Se", "Se", "Sn", "Sn", "Se", "Se", "Ru", "Ru", "Ru", "Al", "Al", "Al", "Ru", "Ru", "Ru", "Al", "Al", "Al", "Ru", "Ru", "Ru", "Al", "Al", "Al", "Ru", "Ru", "Ru", "Al", "Al", "Al", "Ru", "Ru", "Ru", "Al", "Al", "Al"], "positions_A": [[4.21, 4.47, 17.716], [6.122, 4.143, 22.13], [4.093, 2.37, 22.004], [6.249, 4.44, 19.388], [4.185, 7.505, 17.649], [5.572, 10.055, 19.875], [3.924, 7.879, 20.104], [3.687, 10.51, 17.545], [0.015, 0.043, 15.605], [0.0, 2.968, 15.609], [-0.004, 5.989, 15.584], [2.086, 7.512, 15.332], [2.066, 1.506, 15.35], [2.081, 4.481, 15.32], [2.082, 0.0, 13.327], [2.082, 3.0, 13.327], [2.082, 6.0, 13.327], [0.0, 7.5, 13.324], [0.0, 1.5, 13.324], [0.0, 4.5, 13.324], [0.0, 0.0, 11.205], [0.0, 3.0, 11.205], [0.0, 6.0, 11.205], [2.082, 7.5, 11.217], [2.082, 1.5, 11.217], [2.082, 4.5, 11.217], [2.082, 0.0, 9.116], [2.082, 3.0, 9.116], [2.082, 6.0, 9.116], [0.0, 7.5, 9.087], [0.0, 1.5, 9.087], [0.0, 4.5, 9.087], [0.0, 0.0, 7.0], [0.0, 3.0, 7.0], [0.0, 6.0, 7.0], [2.082, 7.5, 7.038], [2.082, 1.5, 7.038], [2.082, 4.5, 7.038]]}, "structure_after_dft": {"cell_A": [[4.163, 0.0, 0.0], [0.0, 9.0, 0.0], [0.0, 0.0, 29.13]], "symbols": ["Sn", "Sn", "Se", "Se", "Sn", "Sn", "Se", "Se", "Ru", "Ru", "Ru", "Al", "Al", "Al", "Ru", "Ru", "Ru", "Al", "Al", "Al", "Ru", "Ru", "Ru", "Al", "Al", "Al", "Ru", "Ru", "Ru", "Al", "Al", "Al", "Ru", "Ru", "Ru", "Al", "Al", "Al"], "positions_A": [[4.196, 4.491, 17.677], [6.278, 4.278, 22.102], [4.216, 2.514, 22.003], [6.262, 4.313, 19.333], [4.267, 7.486, 17.62], [5.579, 10.116, 19.852], [3.832, 7.918, 20.036], [3.748, 10.503, 17.551], [0.022, 0.046, 15.592], [0.013, 2.952, 15.605], [0.004, 5.991, 15.53], [2.103, 7.51, 15.313], [2.076, 1.508, 15.323], [2.09, 4.483, 15.293], [2.082, 0.0, 13.312], [2.082, 3.0, 13.312], [2.082, 6.0, 13.312], [0.0, 7.5, 13.333], [0.0, 1.5, 13.333], [0.0, 4.5, 13.333], [0.0, 0.0, 11.221], [0.0, 3.0, 11.221], [0.0, 6.0, 11.221], [2.082, 7.5, 11.208], [2.082, 1.5, 11.208], [2.082, 4.5, 11.208], [2.082, 0.0, 9.125], [2.082, 3.0, 9.125], [2.082, 6.0, 9.125], [0.0, 7.5, 9.128], [0.0, 1.5, 9.128], [0.0, 4.5, 9.128], [0.0, 0.0, 7.019], [0.0, 3.0, 7.019], [0.0, 6.0, 7.019], [2.082, 7.5, 7.052], [2.082, 1.5, 7.052], [2.082, 4.5, 7.052]]}}, {"contact_thickness": "6 planes", "contact_strains": [0.008, -0.0109], "area_A2": 37.47, "weight": 0.5, "values": {"electron_barrier_eV": 0.628, "hole_barrier_eV": 0.917, "work_function_of_slab_underside_eV": 4.849, "vacuum_level_change_on_adding_sheet_eV": -0.515, "rigid_work_of_separation_J_per_m2": 2.99, "spacing_between_outer_planes_A": 2.211}, "largest_force_eV_per_A": 0.03, "structure_from_learned_potential": {"cell_A": [[4.163, 0.0, 0.0], [0.0, 9.0, 0.0], [0.0, 0.0, 31.269]], "symbols": ["Sn", "Sn", "Se", "Se", "Sn", "Sn", "Se", "Se", "Ru", "Ru", "Ru", "Al", "Al", "Al", "Ru", "Ru", "Ru", "Al", "Al", "Al", "Ru", "Ru", "Ru", "Al", "Al", "Al", "Ru", "Ru", "Ru", "Al", "Al", "Al", "Ru", "Ru", "Ru", "Al", "Al", "Al", "Ru", "Ru", "Ru", "Al", "Al", "Al"], "positions_A": [[4.146, 4.47, 19.827], [6.18, 4.167, 24.269], [4.126, 2.409, 24.12], [6.211, 4.419, 21.499], [4.205, 7.503, 19.752], [5.77, 10.113, 21.985], [3.962, 7.958, 22.185], [3.869, 10.494, 19.664], [0.008, 0.042, 17.702], [-0.009, 2.962, 17.715], [-0.004, 5.986, 17.69], [2.087, 7.513, 17.426], [2.066, 1.505, 17.435], [2.073, 4.482, 17.416], [2.082, 0.0, 15.423], [2.082, 3.0, 15.423], [2.082, 6.0, 15.423], [0.0, 7.5, 15.431], [0.0, 1.5, 15.431], [0.0, 4.5, 15.431], [0.0, 0.0, 13.322], [0.0, 3.0, 13.322], [0.0, 6.0, 13.322], [2.082, 7.5, 13.308], [2.082, 1.5, 13.308], [2.082, 4.5, 13.308], [2.082, 0.0, 11.196], [2.082, 3.0, 11.196], [2.082, 6.0, 11.196], [0.0, 7.5, 11.225], [0.0, 1.5, 11.225], [0.0, 4.5, 11.225], [0.0, 0.0, 9.123], [0.0, 3.0, 9.123], [0.0, 6.0, 9.123], [2.082, 7.5, 9.078], [2.082, 1.5, 9.078], [2.082, 4.5, 9.078], [2.082, 0.0, 7.0], [2.082, 3.0, 7.0], [2.082, 6.0, 7.0], [0.0, 7.5, 7.047], [0.0, 1.5, 7.047], [0.0, 4.5, 7.047]]}, "structure_after_dft": {"cell_A": [[4.163, 0.0, 0.0], [0.0, 9.0, 0.0], [0.0, 0.0, 31.269]], "symbols": ["Sn", "Sn", "Se", "Se", "Sn", "Sn", "Se", "Se", "Ru", "Ru", "Ru", "Al", "Al", "Al", "Ru", "Ru", "Ru", "Al", "Al", "Al", "Ru", "Ru", "Ru", "Al", "Al", "Al", "Ru", "Ru", "Ru", "Al", "Al", "Al", "Ru", "Ru", "Ru", "Al", "Al", "Al", "Ru", "Ru", "Ru", "Al", "Al", "Al"], "positions_A": [[4.192, 4.487, 19.792], [6.288, 4.255, 24.214], [4.227, 2.491, 24.106], [6.264, 4.372, 21.45], [4.26, 7.485, 19.724], [5.623, 10.117, 21.96], [3.873, 7.926, 22.148], [3.776, 10.506, 19.662], [0.018, 0.047, 17.695], [0.008, 2.952, 17.708], [0.001, 5.99, 17.641], [2.098, 7.509, 17.418], [2.075, 1.508, 17.424], [2.086, 4.484, 17.399], [2.082, 0.0, 15.42], [2.082, 3.0, 15.42], [2.082, 6.0, 15.42], [0.0, 7.5, 15.437], [0.0, 1.5, 15.437], [0.0, 4.5, 15.437], [0.0, 0.0, 13.329], [0.0, 3.0, 13.329], [0.0, 6.0, 13.329], [2.082, 7.5, 13.311], [2.082, 1.5, 13.311], [2.082, 4.5, 13.311], [2.082, 0.0, 11.202], [2.082, 3.0, 11.202], [2.082, 6.0, 11.202], [0.0, 7.5, 11.232], [0.0, 1.5, 11.232], [0.0, 4.5, 11.232], [0.0, 0.0, 9.138], [0.0, 3.0, 9.138], [0.0, 6.0, 9.138], [2.082, 7.5, 9.105], [2.082, 1.5, 9.105], [2.082, 4.5, 9.105], [2.082, 0.0, 7.018], [2.082, 3.0, 7.018], [2.082, 6.0, 7.018], [0.0, 7.5, 7.058], [0.0, 1.5, 7.058], [0.0, 4.5, 7.058]]}}], "notes_on_the_results": {"notes": ["a bond in the sheet has changed by over 10%, so the barriers only say where the free sheet's edges would lie"]}, "run_times": ["starting structure from the learned potential PET-MAD, 2 runs (38 to 44 atoms): 45 to 51 s each on 16 vCPUs (AMD EPYC).", "r²SCAN+rVV10 relaxation in our DFT code, 2 runs (38 to 44 atoms): 130 to 210 s each on 16 vCPUs (AMD EPYC, Intel Xeon).", "r²SCAN+rVV10 single point in our DFT code, 2 runs (38 to 44 atoms): 222 to 250 s each on 16 vCPUs (Intel Xeon).", "r²SCAN+rVV10 single points on the whole and its two parts in our DFT code, 2 runs (38 to 44 atoms): 125 to 216 s each on 16 vCPUs (AMD EPYC, Intel Xeon)."]}